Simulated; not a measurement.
{"formula": "Sr6ZrO8", "space_group": "Fm-3m", "property": "a calculation that gave no result", "of": {"calculation": "a search for hops in a learned potential", "settings": {"ion": "O", "by": "interstitial"}}, "method": {"name": "a search for hops in a learned potential, for the crystal as relaxed in r²SCAN", "program": "UPET 0.3.1, and the DFT code"}, "notes": ["The remaining notes are on the crystal's structure and ground state.", "The gap in r²SCAN is typically 20 to 30% too narrow, by our tests."], "structure": {"cell": {"a": 10.145}, "sites": [["Sr", "24d", 0, 0.25, 0.25], ["Zr", "4a", 0, 0, 0], ["O", "8c", 0.25, 0.25, 0.25], ["O", "24e", 0.211, 0, 0]], "relaxed_in": "r²SCAN", "starting_structure": "a calculated one from the Alexandria database"}, "ground_state": {"method": "r²SCAN", "program": "dft", "energy_above_hull_meV_per_atom": 19, "magnetic_order": "none"}, "notes_on_the_results": {"notes": ["No barrier is given for interstitial O, since the search in the learned potential failed to reach the saddle of a hop that may decide the barrier, and a second search, in PET-OMat, gave no sound path either. So DFT had no sound path to calculate. The search ran in the learned potential PET-MAD, in a supercell of 60 atoms that repeats every 10.1 Å, with the crystal's lattice held. The interstitial and its saddles were then relaxed again in a cell of 240 atoms (17.6 Å), whose energies are given. The potential has no notion of charge. The interstitial is at (0.00, 0.00, 0.34), with 1 O at 1.45 Å. Energies are counted from the interstitial's lowest form. The lowest hops are one of 2.27 Å along ⟨110⟩, with its saddle at 1.44 eV in the smaller cell; one of 5.39 Å, at 1.89 eV; one in which 2 atoms move, but not in step, by 3.70 and 3.70 Å, at 2.14 eV; one in which 2 atoms move, but not in step, by 3.71 and 3.70 Å, at 2.14 eV. A saddle that is given only for the smaller cell couldn't be followed into the larger. Of 17 candidate hops, 7 were followed to a saddle, and 3 of those proved to be several hops in a row. The search dropped 1 of the 17 beforehand, for lying over about 5 eV halfway or for sliding to another resting place. As the potential relaxes them, without DFT, the hops that it followed to a saddle cross the crystal in all three directions at 1.89 eV, which is at best an upper limit. That figure doesn't count as a value. Halfway along, and roughly relaxed by the potential in the smaller cell, one hop whose saddle wasn't reached lies at 0.89 eV. The search broke down there, so that is no result. Its band had its highest image at 1.97 eV when given up, which is no result either. The search was then repeated with PET-OMat as the potential. As the potential relaxes them, without DFT, the hops that it followed to a saddle cross the crystal in all three directions at 1.46 eV, which is at best an upper limit. That figure doesn't count as a value. Halfway along, and roughly relaxed by the potential in the smaller cell, one hop whose saddle wasn't reached lies at 1.17 eV. The search broke down there, so that is no result. Its band had its highest image at 1.73 eV when given up, which is no result either. Every barrier, place, length and energy here, but the perfect crystal's, comes from structures that the learned potential relaxed and DFT didn't. Fixed settings of the search for hops, unless a run says otherwise: BFGS relaxes the defect's forms to 0.015 eV/Å or for 150 steps, whichever comes first. Each hop is first relaxed halfway along, in up to 5 of the roomiest ways past the atoms in between. Only hops that may bear on a barrier, and a few more, get a band, by one of those ways. Another way gets one only if its middle lies below that band's top, so a lower way can be missed. A band starts with 5 to 9 images between its ends, and has springs of 1 eV/Å² and the improved tangent. FIRE moves it to 0.3 eV/Å or for 25 steps, and then, with its top image climbing and looser limits for the others, to 0.04 eV/Å or for 80 steps. A band that passes a resting place is split there. A top image that hasn't settled is then moved on its own, by BFGS. A hop is given up if its ends relax to other places, if over 0.12 eV/Å is left on its top image, or if an atom jumps over 2.2 Å between images. In a larger cell BFGS relaxes each form and saddle to 0.01 eV/Å or for 110 steps, with a saddle kept from moving along its unstable mode, or along its band if none is found. It counts as lost there if its fastest atom's distance to one of its 4 nearest neighbours changes by over 0.3 Å. Any band still running 120 minutes into the search is stopped, and so is any relaxation at 180 minutes. Fixed settings of the denser bands in PET-MAD: up to 12 hops that still have no saddle, and may decide the easiest path or the barrier that was asked for, get such bands from two starts, and keep the lower. Those have 7 to 35 images between their ends, whatever number the run has set, and springs of 5 eV/Å². FIRE moves them whole for up to 250 steps, and only then do their top images climb, by BFGS. They are given up 220 minutes into the search, and in this potential the search's other two limits on time are 180 minutes longer than usual. Within one search, any second potential only recalculates the energies, with no atom moved, and its figures aren't given here."]}, "run_times": {"this_calculation": ["The learned potential PET-MAD, relaxations and nudged elastic bands for an interstitial's hops, then single points of the smaller cell in PET-OMat (61 atoms, at least 7 paths, minima and saddles relaxed again with 241 atoms): 4.4 h on 16 vCPUs (AMD EPYC).", "The learned potential PET-OMat, relaxations and nudged elastic bands for an interstitial's hops, then single points of the smaller cell in PET-MAD (61 atoms, at least 33 paths, minima and saddles relaxed again with 241 atoms): 4.1 h on 16 vCPUs (AMD EPYC).", "Together these used 136 vCPU-hours."]}}